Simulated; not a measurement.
{"formula": "BiCuOSe", "space_group": "P4/nmm", "property": "refractive index and optical absorption", "method": {"name": "r²SCAN with spin–orbit coupling, by independent particles, with the shift that would give HSE06's gap without the coupling, and without excitons, local fields or phonons", "program": "dft", "known_error": "In our tests it missed 15 measured gaps of compounds of Tl, Pb or Bi by 0.4 eV on average, mostly too low, and eight refractive indices were 4% too high."}, "notes": ["Each transition is smeared by 0.1 eV, which limits how well an onset is placed.", "The remaining notes are on the crystal's structure and ground state.", "The ground state's two gaps alone don't show whether spin–orbit coupling has inverted the bands.", "r²SCAN puts Cu's and Ag's filled d levels too high, so such a compound's gap is typically 0.6 to 1.1 eV too narrow, and can close.", "With spin–orbit coupling a gap in r²SCAN is usually too narrow, unless the bands are inverted, so it needn't be nearer the real one than the gap without."], "caution": "Some of these results are doubtful; see the notes after them.", "values": {"refractive_index_at_long_wavelengths": 3.68, "electronic_permittivity": 13.5, "refractive_index_at_589_nm": 3.69, "refractive_index_at_589_nm_by_polarisation": {"across c": 3.58, "along c": 3.92}, "birefringence_at_long_wavelengths": 0.224, "birefringence_at_589_nm": 0.338, "abbe_number": null, "onset_of_direct_absorption_at_1_per_μm_eV": 0.91, "onset_above_band_gap_eV": 0.13, "onset_of_direct_absorption_at_10_per_μm_eV": 1.53, "direct_absorption_at_589_nm_per_μm": 33, "efficiency_of_an_ideal_solar_cell_0.5_μm_thick_by_direct_absorption_percent": 23.6}, "structure": {"origin_choice": 2, "cell": {"a": 3.917, "c": 9.035}, "sites": [["Bi", "2c", 0.25, 0.25, 0.3612], ["Cu", "2a", 0.75, 0.25, 0], ["O", "2b", 0.75, 0.25, 0.5], ["Se", "2c", 0.25, 0.25, 0.8276]], "relaxed_in": "r²SCAN", "starting_structure": "a calculated one from the Materials Project"}, "measured": ["The measured band gap is 0.82 eV, at an unstated temperature, by infrared diffuse reflectance, on a powder, taken here to be of the form with space group P4/nmm (Richard et al., Journal of Solid State Chemistry, 2012).", "The measured optical gap is 0.8 eV, at room temperature, by diffuse reflectance, on a powder, taken here to be of the form with space group P4/nmm (Berardan et al., Materials, 2015).", "A measured gap includes the effects of vibrations and of spin–orbit coupling, which usually narrow it, and an optical one is lower again by the exciton's binding. Where the gap is indirect, a value that isn't said to be direct or indirect may be the lowest direct gap.", "A measured optical gap includes the effect of vibrations, which usually narrow it, by as much as 1 eV in the widest gaps. The exciton's binding lowers it too, and only some calculations include that. It can lie above a calculated one where the gap is indirect or forbidden, or where it is read from a Tauc plot, which depends on the kind of transition that is assumed."], "ground_state": {"method": "r²SCAN", "program": "dft", "energy_above_hull_meV_per_atom": 0, "magnetic_order": "none"}, "notes_on_the_results": {"notes": ["Every transition is moved up by 0.60 eV, which without the coupling would make the least direct gap 1.24 eV, as in HSE06. The coupling narrows r²SCAN's least direct gap by 0.43 eV, to 0.21 eV, which the shift makes 0.81 eV. It narrows r²SCAN's band gap by 0.35 eV, and the same change turns the 1.13 eV in HSE06 into 0.78 eV.", "Some polarisation reaches 1 per μm at 0.81 eV, and at 1.15 eV all of them do, a spread of 0.34 eV. By axis, it is first reached at 0.81 eV across c and 1.15 eV along c.", "Up to 8 eV, the mean ε₂, smoothed, has peaks of 13 at 1.9 eV, 13 at 5.0 eV and 9.8 at 7.2 eV.", "Light of 589 nm lies above the direct gap, so the index there is the real part of a complex one, which we haven't tested and which can change fast with the wavelength. The mean index doesn't rise from 656 nm to 486, where it is 4.15 and 3.31, so it has no Abbe number.", "Sunlight (AM1.5G) offers 55.8 mA/cm² above the band gap of 0.78 eV, of which a film 500 nm thick on a mirror, with no reflection at its front, absorbs 51.8. With only the radiative loss of a perfect absorber with that gap, a film's efficiency would be 23.6%. That is as uncertain as the absorption near the edge.", "Without the coupling, by the same functional and shift, absorption would reach 1 per μm at 1.30 eV, which is 0.17 eV above its band gap of 1.13 eV; the spread between polarisations would be 0.43 eV; at 589 nm the absorption would be 8.8 per μm and the index 4.13; a film's efficiency would be 27.8%.", "The shift exceeds the unshifted direct gap with the coupling, so the strength of the absorption near the edge is uncertain."]}, "run_times": {"this_property": ["r²SCAN single point, 2 runs (8 atoms): 3 s (64 k-points) and 6 s (256 k-points) on 4 vCPUs (AMD EPYC).", "HSE06 single point with band energies (8 atoms, 147 k-points, bands at 6 k-points): 51 s on 16 vCPUs (AMD EPYC).", "r²SCAN+SOC single point with band energies (8 atoms, 100 k-points, with a search for the band edges): 59 s on 16 vCPUs (AMD EPYC).", "r²SCAN+SOC ground state and band symmetries (8 atoms, 256 k-points): 29 s on 16 vCPUs (AMD EPYC).", "r²SCAN+SOC single point with independent-particle optics (8 atoms, 144 k-points, 3,888-point k-mesh for the optics, 58 empty bands): 6.9 min on 16 vCPUs (AMD EPYC).", "r²SCAN single point with independent-particle optics (8 atoms, 144 k-points, 3,888-point k-mesh for the optics, 29 empty bands): 78 s on 16 vCPUs (AMD EPYC).", "r²SCAN single point with independent-particle optics (8 atoms, 256 k-points, 29 empty bands): 2.4 min on 4 vCPUs (AMD EPYC).", "Together these used 3.0 vCPU-hours."]}}